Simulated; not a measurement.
{"series": "Ag through openings in graphene", "what_changes": "the opening", "about": "These values are gathered from the members' own records, and the series may have further members that aren't given here. A pair of members is compared in the methods that have both. The methods disagree on it if two put it in opposite orders, each by more than any stated margin, and it's otherwise too close to tell if one is within that margin. Signs are counted likewise. A percentage is null where the mean size is within the margin. Agreement between methods doesn't show that they're right.", "quantities": [{"quantity": "the barrier for one neutral atom to pass through, from where it lands on the upper face (0 where it falls into the opening; a low one can hide a deep trap, as it leaves out the energy to get away), in eV", "methods_and_checks": ["Plane-wave PAW DFT in our DFT code, on a neutral, free-standing sheet. r²SCAN+rVV10 (in TaS₂ and NbS₂, rev-vdW-DF2) relaxed the minima and paths, which the learned potential PET-MAD-S 1.6 proposed, and the other functionals are single points at its structures. The barriers are unchecked, as we found no measured one for a metal's passage through a known opening. Against related measurements, mostly on supported sheets or bulk crystals, r²SCAN+rVV10 missed two of our marks. Taking a top under the free atom's energy plus 0.3 eV as passable, it gave 4 of 5 reported outcomes (3 of them inferred with DFT's help), but not the only one that was blocked, Au at bilayer silica. For K on graphene it gave a binding 46% (0.46 eV) stronger, and a height just over 7% lower, than those on graphite, against marks of 25% and 7%. It met our marks on 6 bond lengths in graphene's holes (1.2% off on average; 4 are EXAFS fits of N-doped carbon powders) and on adatoms' sites and magnetism (5 of 6 right, but not Co's site). The search can miss a lower path or minimum. A second one, with other random starts and twice the effort, moved 5 of 58 random cases' barriers by over 0.1 eV: one down by 0.4 eV (53%), and four up by 8 to 14%. Another learned potential led DFT to a barrier over 0.1 eV lower in 2 of 27 (by 4 to 5%), and to such a deeper minimum in 1 of 28 (by 7% of its binding). Cells about twice as large moved 10 barriers by 0.05 eV on average (1.5% of their mean, but 45% of the smallest), and their binding energies by up to 7%, though the cases that depend most on the k-mesh weren't among them. In 4 cases VASP, on the same structures, differed by up to 0.02 eV in the barrier (at most 8%) and up to 0.13 eV in the binding energy (29% of that one)."], "members": [{"member": "a 21.8° tilt boundary of pentagons and heptagons", "r²SCAN+rVV10": 7.7, "HSE06+rVV10": 8.49, "rev-vdW-DF2": 7.43, "RPBE": 7.48}, {"member": "a Stone–Wales defect", "note": "In the atom's deepest minimum the rotated bond has turned back, so the defect is gone, which gains the sheet alone 5.3 eV in r²SCAN+rVV10. So no binding energy is given.", "r²SCAN+rVV10": 5.48, "HSE06+rVV10": 6.14, "rev-vdW-DF2": 5.59, "RPBE": 5.97}, {"member": "no defect", "r²SCAN+rVV10": 11.24, "HSE06+rVV10": 12.07, "rev-vdW-DF2": 10.77, "RPBE": 10.78}, {"member": "a single C vacancy", "r²SCAN+rVV10": 2.91, "HSE06+rVV10": 3.07, "rev-vdW-DF2": 2.94, "RPBE": 3.18}, {"member": "a single C vacancy whose 3 rim atoms are replaced by N", "r²SCAN+rVV10": 4.47, "HSE06+rVV10": 4.75, "rev-vdW-DF2": 4.27, "RPBE": 4.55}, {"member": "a divacancy", "note": "A trap lies on the path, out of which the atom has to climb about 2.1 eV in r²SCAN+rVV10, more than the barrier from above. In r²SCAN+rVV10 the opening holds the atom 2.8 eV more tightly than the perfect sheet does, so getting away costs more than passing.", "r²SCAN+rVV10": 0.1, "HSE06+rVV10": 0.32, "rev-vdW-DF2": 0.2, "RPBE": 0.46}, {"member": "a divacancy rebuilt as three pentagons and three heptagons", "r²SCAN+rVV10": 5.89, "HSE06+rVV10": 6.39, "rev-vdW-DF2": 5.92, "RPBE": 6.35}, {"member": "a divacancy whose 4 rim atoms are replaced by N", "note": "In r²SCAN+rVV10 the opening holds the atom 2.2 eV more tightly than the perfect sheet does, so getting away costs more than passing.", "r²SCAN+rVV10": 0.2, "HSE06+rVV10": 0.38, "rev-vdW-DF2": 0.14, "RPBE": 0.31}, {"member": "a divacancy whose 4 rim atoms are replaced by N and O in turn", "r²SCAN+rVV10": 1.31, "HSE06+rVV10": 1.4, "rev-vdW-DF2": 1.24, "RPBE": 1.49}, {"member": "a divacancy whose 4 rim atoms are replaced by O", "r²SCAN+rVV10": 1.82, "HSE06+rVV10": 2.06, "rev-vdW-DF2": 2.02, "RPBE": 2.27}, {"member": "a divacancy whose 4 rim atoms each carry one H", "r²SCAN+rVV10": 2.32, "HSE06+rVV10": 2.56, "rev-vdW-DF2": 2.42, "RPBE": 2.67}, {"member": "a trivacancy", "note": "A trap lies on the path, out of which the atom has to climb about 1.2 eV in r²SCAN+rVV10, more than the barrier from above. In r²SCAN+rVV10 the opening holds the atom 3.2 eV more tightly than the perfect sheet does, so getting away costs more than passing.", "r²SCAN+rVV10": 0.02, "HSE06+rVV10": 0.05, "rev-vdW-DF2": 0.04, "RPBE": 0.1}, {"member": "a four-atom hole (one C and its three neighbours)", "note": "In r²SCAN+rVV10 the opening holds the atom 1.0 eV more tightly than the perfect sheet does, so getting away costs more than passing.", "r²SCAN+rVV10": 0.06, "HSE06+rVV10": 0.14, "rev-vdW-DF2": 0.04, "RPBE": 0.14}, {"member": "a four-atom hole (one C and its three neighbours) whose 6 rim atoms each carry one H", "r²SCAN+rVV10": 0.94, "HSE06+rVV10": 1.12, "rev-vdW-DF2": 0.98, "RPBE": 1.0}, {"member": "a six-atom hole (one ring)", "note": "From above the atom relaxes as far as it does from below, so no barrier was found on the way in. What holds it back is the depth of its minimum. In r²SCAN+rVV10 the opening holds the atom 4.2 eV more tightly than the perfect sheet does, so getting away costs more than passing.", "r²SCAN+rVV10": 0.0}, {"member": "a six-atom hole (one ring) whose 6 rim atoms are replaced by N", "note": "From above the atom relaxes as far as it does from below, so no barrier was found on the way in. What holds it back is the depth of its minimum. In r²SCAN+rVV10 the opening holds the atom 3.0 eV more tightly than the perfect sheet does, so getting away costs more than passing.", "r²SCAN+rVV10": 0.0}, {"member": "a six-atom hole (one ring) whose 6 rim atoms are replaced by O", "r²SCAN+rVV10": 0.1, "HSE06+rVV10": 0.21, "rev-vdW-DF2": 0.17, "RPBE": 0.36}, {"member": "a six-atom hole (one ring) whose 6 rim atoms each carry one F", "r²SCAN+rVV10": 1.88, "HSE06+rVV10": 2.44, "rev-vdW-DF2": 1.93, "RPBE": 2.32}, {"member": "a six-atom hole (one ring) whose 6 rim atoms each carry one H", "r²SCAN+rVV10": 1.3, "HSE06+rVV10": 1.56, "rev-vdW-DF2": 1.32, "RPBE": 1.42}], "agreement": {"margin": 0.1, "all methods": {"on_each_member's_sign": {"agree": 13, "disagree": 0, "too_close_to_tell": 4}, "on_each_pair's_order": {"agree": 124, "disagree": 0, "too_close_to_tell": 12}}, "HSE06+rVV10 against r²SCAN+rVV10": {"on_each_member's_sign": {"agree": 13, "disagree": 0, "too_close_to_tell": 4}, "on_each_pair's_order": {"agree": 126, "disagree": 0, "too_close_to_tell": 10}, "mean_difference": 0.318, "mean_absolute_difference_as_percent_of_the_mean_size": 11.3, "mean_absolute_difference_in_changes_between_members_as_percent_of_their_mean_size": 8.2}, "rev-vdW-DF2 against r²SCAN+rVV10": {"on_each_member's_sign": {"agree": 13, "disagree": 0, "too_close_to_tell": 4}, "on_each_pair's_order": {"agree": 124, "disagree": 0, "too_close_to_tell": 12}, "mean_difference": -0.0188, "mean_absolute_difference_as_percent_of_the_mean_size": 3.9, "mean_absolute_difference_in_changes_between_members_as_percent_of_their_mean_size": 5.0}, "RPBE against r²SCAN+rVV10": {"on_each_member's_sign": {"agree": 13, "disagree": 0, "too_close_to_tell": 4}, "on_each_pair's_order": {"agree": 126, "disagree": 0, "too_close_to_tell": 10}, "mean_difference": 0.183, "mean_absolute_difference_as_percent_of_the_mean_size": 9.4, "mean_absolute_difference_in_changes_between_members_as_percent_of_their_mean_size": 8.2}}}, {"quantity": "the atom's binding energy in the deepest minimum that was found at the opening with the sheet's atoms in their places, from the free atom (positive where it binds), in eV", "methods_and_checks": ["Plane-wave PAW DFT in our DFT code, on a neutral, free-standing sheet. r²SCAN+rVV10 (in TaS₂ and NbS₂, rev-vdW-DF2) relaxed the minima and paths, which the learned potential PET-MAD-S 1.6 proposed, and the other functionals are single points at its structures. The barriers are unchecked, as we found no measured one for a metal's passage through a known opening. Against related measurements, mostly on supported sheets or bulk crystals, r²SCAN+rVV10 missed two of our marks. Taking a top under the free atom's energy plus 0.3 eV as passable, it gave 4 of 5 reported outcomes (3 of them inferred with DFT's help), but not the only one that was blocked, Au at bilayer silica. For K on graphene it gave a binding 46% (0.46 eV) stronger, and a height just over 7% lower, than those on graphite, against marks of 25% and 7%. It met our marks on 6 bond lengths in graphene's holes (1.2% off on average; 4 are EXAFS fits of N-doped carbon powders) and on adatoms' sites and magnetism (5 of 6 right, but not Co's site). The search can miss a lower path or minimum. A second one, with other random starts and twice the effort, moved 5 of 58 random cases' barriers by over 0.1 eV: one down by 0.4 eV (53%), and four up by 8 to 14%. Another learned potential led DFT to a barrier over 0.1 eV lower in 2 of 27 (by 4 to 5%), and to such a deeper minimum in 1 of 28 (by 7% of its binding). Cells about twice as large moved 10 barriers by 0.05 eV on average (1.5% of their mean, but 45% of the smallest), and their binding energies by up to 7%, though the cases that depend most on the k-mesh weren't among them. In 4 cases VASP, on the same structures, differed by up to 0.02 eV in the barrier (at most 8%) and up to 0.13 eV in the binding energy (29% of that one)."], "members": [{"member": "a 21.8° tilt boundary of pentagons and heptagons", "r²SCAN+rVV10": 0.36, "HSE06+rVV10": 0.23, "rev-vdW-DF2": 0.28, "RPBE": -0.15}, {"member": "no defect", "r²SCAN+rVV10": 0.28, "HSE06+rVV10": 0.18, "rev-vdW-DF2": 0.16, "RPBE": -0.24}, {"member": "a single C vacancy", "r²SCAN+rVV10": 2.04, "HSE06+rVV10": 1.82, "rev-vdW-DF2": 1.83, "RPBE": 1.08}, {"member": "a single C vacancy whose 3 rim atoms are replaced by N", "r²SCAN+rVV10": 2.28, "HSE06+rVV10": 2.24, "rev-vdW-DF2": 1.96, "RPBE": 1.26}, {"member": "a divacancy", "r²SCAN+rVV10": 3.09, "HSE06+rVV10": 2.85, "rev-vdW-DF2": 2.34, "RPBE": 1.15}, {"member": "a divacancy rebuilt as three pentagons and three heptagons", "r²SCAN+rVV10": 1.0, "HSE06+rVV10": 1.04, "rev-vdW-DF2": 0.82, "RPBE": 0.32}, {"member": "a divacancy whose 4 rim atoms are replaced by N", "r²SCAN+rVV10": 2.53, "HSE06+rVV10": 2.22, "rev-vdW-DF2": 2.1, "RPBE": 0.92}, {"member": "a divacancy whose 4 rim atoms are replaced by N and O in turn", "r²SCAN+rVV10": 1.4, "HSE06+rVV10": 1.24, "rev-vdW-DF2": 1.03, "RPBE": 0.23}, {"member": "a divacancy whose 4 rim atoms are replaced by O", "r²SCAN+rVV10": 0.3, "HSE06+rVV10": 0.16, "rev-vdW-DF2": 0.15, "RPBE": -0.31}, {"member": "a divacancy whose 4 rim atoms each carry one H", "r²SCAN+rVV10": 0.44, "HSE06+rVV10": 0.31, "rev-vdW-DF2": 0.35, "RPBE": -0.06}, {"member": "a trivacancy", "r²SCAN+rVV10": 3.45, "HSE06+rVV10": 3.24, "rev-vdW-DF2": 2.89, "RPBE": 1.66}, {"member": "a four-atom hole (one C and its three neighbours)", "r²SCAN+rVV10": 1.25, "HSE06+rVV10": 0.94, "rev-vdW-DF2": 0.55, "RPBE": -0.55}, {"member": "a four-atom hole (one C and its three neighbours) whose 6 rim atoms each carry one H", "r²SCAN+rVV10": 0.81, "HSE06+rVV10": 0.69, "rev-vdW-DF2": 0.69, "RPBE": 0.0}, {"member": "a six-atom hole (one ring)", "r²SCAN+rVV10": 4.47, "HSE06+rVV10": 4.26, "rev-vdW-DF2": 4.9, "RPBE": 4.16}, {"member": "a six-atom hole (one ring) whose 6 rim atoms are replaced by N", "r²SCAN+rVV10": 3.29, "HSE06+rVV10": 3.04, "rev-vdW-DF2": 2.96, "RPBE": 2.36}, {"member": "a six-atom hole (one ring) whose 6 rim atoms are replaced by O", "r²SCAN+rVV10": 0.34, "HSE06+rVV10": 0.22, "rev-vdW-DF2": 0.2, "RPBE": -0.23}, {"member": "a six-atom hole (one ring) whose 6 rim atoms each carry one F", "r²SCAN+rVV10": 0.27, "HSE06+rVV10": 0.16, "rev-vdW-DF2": 0.14, "RPBE": -0.25}, {"member": "a six-atom hole (one ring) whose 6 rim atoms each carry one H", "r²SCAN+rVV10": 0.44, "HSE06+rVV10": 0.29, "rev-vdW-DF2": 0.31, "RPBE": -0.15}], "agreement": {"margin": 0.1, "all methods": {"on_each_member's_sign": {"agree": 9, "disagree": 7, "too_close_to_tell": 2}, "on_each_pair's_order": {"agree": 120, "disagree": 13, "too_close_to_tell": 20}}, "HSE06+rVV10 against r²SCAN+rVV10": {"on_each_member's_sign": {"agree": 18, "disagree": 0}, "on_each_pair's_order": {"agree": 136, "disagree": 0, "too_close_to_tell": 17}, "mean_difference": -0.162, "mean_absolute_difference_as_percent_of_the_mean_size": 10.7, "mean_absolute_difference_in_changes_between_members_as_percent_of_their_mean_size": 6.7}, "rev-vdW-DF2 against r²SCAN+rVV10": {"on_each_member's_sign": {"agree": 18, "disagree": 0}, "on_each_pair's_order": {"agree": 135, "disagree": 2, "too_close_to_tell": 16}, "mean_difference": -0.243, "mean_absolute_difference_as_percent_of_the_mean_size": 18.7, "mean_absolute_difference_in_changes_between_members_as_percent_of_their_mean_size": 19.0}, "RPBE against r²SCAN+rVV10": {"on_each_member's_sign": {"agree": 9, "disagree": 7, "too_close_to_tell": 2}, "on_each_pair's_order": {"agree": 120, "disagree": 13, "too_close_to_tell": 20}, "mean_difference": -0.936, "mean_absolute_difference_as_percent_of_the_mean_size": 60.1, "mean_absolute_difference_in_changes_between_members_as_percent_of_their_mean_size": 38.1}}}]}